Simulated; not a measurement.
{"formula": "La4NiO8", "space_group": "Cmmm", "property": "effective masses", "method": {"name": "r²SCAN+U without spin–orbit coupling or phonons, as the bare bands' conductivity masses, averaged over each edge's carriers at 300 K", "program": "The DFT code and BoltzTraP2 26.3.1", "known_error": "We have no test on bands as narrow as its electrons' and holes', whose masses depend strongly on the functional and the U, and whose real carriers often hop as small polarons."}, "notes": ["A carrier's mass is the harmonic mean over directions.", "The distance to the next band is the least at one k-point, among the states within 0.1 eV of the edge.", "Coordinates of k are in the reciprocal axes of the conventional cell.", "The remaining notes are on the crystal's structure and ground state.", "In a compound of low-spin Fe, Co or Ni without moments, the gap in r²SCAN+U can be too wide as well as too narrow."], "caution": "Some of these results are doubtful; see the notes after them.", "structure": {"cell": {"a": 5.307, "b": 12.716, "c": 5.315}, "sites": [["La", "4i", 0, 0.3674, 0], ["La", "4j", 0, 0.1336, 0.5], ["Ni", "2a", 0, 0, 0], ["O", "4i", 0, 0.157, 0], ["O", "4j", 0, 0.3123, 0.5], ["O", "8o", 0.2484, 0, 0.2373]], "relaxed_in": "r²SCAN+U (U = 2.4 eV on Ni)", "starting_structure": "a calculated one from the Alexandria database"}, "values": {"electron_mass_mₑ": 3.5, "electron_masses_by_direction_mₑ": {"along b": 2.3, "along a": 2.9, "along c": 14}, "electron_density_of_states_mass_mₑ": 3.5, "effective_density_of_conduction_states_at_300_K_per_cm3": 1.6e+20, "conduction_bottom_at": "zone-boundary point k = (0, 0, 0.5)", "distance_to_the_next_conduction_band_eV": 1.31, "hole_mass_mₑ": 5.0, "hole_masses_by_direction_mₑ": {"along a": 3.1, "along c": 6.7, "along b": 7.5}, "hole_density_of_states_mass_mₑ": 8.7, "effective_density_of_valence_states_at_300_K_per_cm3": 6.4e+20, "valence_top_at": "near k = (0, 1, 0.34)", "distance_to_the_next_valence_band_eV": 0.19}, "ground_state": {"method": "r²SCAN+U", "program": "dft", "energy_above_hull_meV_per_atom": 81, "magnetic_order": "none"}, "notes_on_the_results": {"notes": ["The valence band comes within 0.02 eV of its top at the zone-boundary point k = (0, 0, 0.5) too.", "HSE06 puts a band edge in another valley, so the masses may differ from these.", "The gap of these bands, 1.11 eV, is well under HSE06's with spin–orbit coupling, 2.18, but HSE06 can overstate the gaps of such compounds, so either may be the nearer."]}, "run_times": {"this_property": ["r²SCAN+U single point with band energies, 5 runs (13 atoms, 200 k-points): from 8 s (bands at 62 k-points) to 18 s (bands at 320 k-points) on 16 vCPUs, summing to 64 s.", "r²SCAN+U single point with band energies (13 atoms, 200 k-points, bands at 1 k-point): 15 s on 4 vCPUs (AMD EPYC).", "BoltzTraP2, band interpolation and Boltzmann transport (13 atoms, 5 bands, 417 irreducible k-points): 6 s on 4 vCPUs (AMD EPYC).", "Together these used 18 vCPU-minutes."]}}